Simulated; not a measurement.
{"formula": "Ca3Pd3Al", "space_group": "Cmcm", "property": "relaxed structure and formation energy", "method": {"name": "r²SCAN", "program": "dft", "known_error": "On alloys and other crystals with few anions or none in our tests, it missed measured formation enthalpies by 0.05 eV per atom and volumes by 1.5% on average. Its competing phases and elements may have used any of our builds. Put on one zero, their energies agreed within 0.13 meV per atom in nine of ten, but about one magnetic run in fifty ended in another state."}, "notes": ["A learned potential took the relaxation's first steps, and DFT finished it. No distortion of lower symmetry was looked for, except any that an order of spins or orbitals brings, so the crystal may be unstable against one.", "The hull is built from a list of measured and predicted phases of these elements, in the same method. Most of those were relaxed by a learned potential and then loosely by DFT, which in a few left the potential's cell as it was.", "In our tests the cohesive energies of 22 transition metals missed by 0.4 eV per atom on average, and a compound carries its elements' errors in proportion.", "The states at the Fermi level are averaged over about 0.1 eV.", "A label such as Ca1 counts that element's sites, in the structure's order.", "The formation energy is relative to fcc Ca, fcc Pd (ferromagnetic in r²SCAN, unlike the real metal; the moments lower that metal by about 10 meV per Pd atom) and fcc Al.", "Our list of phases has no other structure of this formula, so none was compared."], "values": {"formation_energy_eV_per_atom": -0.74, "energy_above_hull_meV_per_atom": 16, "cohesive_energy_eV_per_atom": 3.9, "band_gap_eV": 0.0, "states_at_fermi_level_per_eV_per_atom": 0.45, "unenhanced_sommerfeld_coefficient_mJ_per_K2_per_mol_of_atoms": 1.06, "density_g_per_cm3": 4.96, "volume_Å3_per_atom": 22.33, "magnetic_order": "none", "dimensions_of_bonding": 3, "is_polar": false, "nearest_neighbours_Å": {"Pd–Al": 2.51, "Pd–Pd": 2.76, "Ca–Pd": 3.0}, "neighbours": {"Ca1": "7 Pd (2 at 3.03, 4 at 3.17 and 1 at 3.20 Å), 2 Al at 3.50 Å and 6 Ca (2 at 3.63 and 4 at 3.75 Å)", "Ca2": "6 Pd at 3.00 to 3.13 Å, 3 Al (2 at 3.42 and 1 at 3.46 Å) and 5 Ca (1 at 3.63, 2 at 3.71 and 2 at 3.75 Å)", "Pd1": "2 Pd at 2.76 Å and 7 Ca (4 at 3.00, 2 at 3.03 and 1 at 3.20 Å)", "Pd2": "2 Al at 2.51 Å, 2 Pd at 2.76 and 2.87 Å and 6 Ca at 3.06 to 3.17 Å", "Al": "4 Pd at 2.51 Å and 8 Ca (4 at 3.42, 2 at 3.46 and 2 at 3.50 Å) [distorted icosahedron]"}, "lowest_mixture_of_other_formulas": [{"formula": "Ca2Pd2Al", "space_group": "C2/c", "share_of_atoms": 0.476, "formation_energy_eV_per_atom": -0.787, "structure_is_from": "the Materials Project"}, {"formula": "Ca2Pd3Al", "space_group": "R-3m", "share_of_atoms": 0.286, "formation_energy_eV_per_atom": -0.818, "structure_is_from": "Alexandria"}, {"formula": "Ca3Pd2", "space_group": "R-3", "share_of_atoms": 0.238, "formation_energy_eV_per_atom": -0.621, "structure_is_from": "the Materials Project"}], "energy_above_that_mixture_meV_per_atom": 16}, "structure": {"cell": {"a": 4.132, "b": 10.823, "c": 13.98}, "sites": [["Ca", "4c", 0, 0.0099, 0.25], ["Ca", "8f", 0, 0.2885, 0.1059], ["Pd", "4c", 0, 0.7141, 0.25], ["Pd", "8f", 0, 0.4266, 0.5853], ["Al", "4a", 0, 0, 0]], "relaxed_in": "r²SCAN", "before_relaxation": {"source": "a calculated one from the Alexandria database", "space_group": "Cmcm", "cell": {"a": 4.131, "b": 10.905, "c": 14.116}, "sites": [["Ca", "4c", 0, 0.0111, 0.25], ["Ca", "8f", 0, 0.2895, 0.1056], ["Pd", "4c", 0, 0.7174, 0.25], ["Pd", "8f", 0, 0.4256, 0.5855], ["Al", "4a", 0, 0, 0]]}}, "notes_on_the_results": {"notes": ["The relaxed crystal is itself among the listed phases, one from Alexandria.", "No lower state came from starting with parallel or opposed spins."]}, "run_times": {"relaxation_and_ground_state": ["The learned potential PET-MAD, first guess at the structure, which DFT may not use (14 atoms): 9 s on 4 vCPUs (Intel Xeon).", "r²SCAN single point, 3 runs (14 atoms): from 20 s (120 k-points, light settings) to 25 s (40 k-points, spin-polarised) on 4 vCPUs, summing to 68 s.", "r²SCAN single point, 9 runs: from 8 s (14 atoms, 120 k-points, spin-polarised, light settings) to 27 s (28 atoms, 90 k-points, spin-polarised, light settings) on 16 vCPUs (AMD EPYC), summing to 2.1 min.", "r²SCAN relaxation (14 atoms, 180 k-points, 7 steps): 23 s on 16 vCPUs (AMD EPYC).", "r²SCAN single point with band energies (14 atoms, 180 k-points, bands at 150 k-points): 18 s on 16 vCPUs (AMD EPYC).", "Together these used 50 vCPU-minutes."]}}